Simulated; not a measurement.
{"formula": "PbO", "space_group": "Pbcm", "property": "barrier to an ion's migration", "of": {"ion": "Pb", "charge": 2, "mechanism": "vacancy", "path": "the easiest"}, "method": {"name": "HSE06 in a supercell, on paths from nudged elastic bands in the learned potential PET-MAD", "program": "The DFT code, with UPET 0.3.1 and ASE 3.30 for the paths", "known_error": "In our tests on 21 barriers of charged defects in insulators, nearly all of them vacancies, HSE06 missed the measured one by 0.16 eV on average and was too low in 17, where r²SCAN missed by 0.13 eV."}, "notes": ["The barrier is the least energy, above the lowest form of one isolated vacancy, at which the hops that were found join into an endless path. The energy to make the vacancy, its binding to other defects, and zero-point motion are left out.", "The potential's own figures and the size corrections come from structures that the learned potential PET-MAD relaxed and DFT didn't. The potential was trained on r²SCAN, and has no notion of charge.", "Each energy has its own size correction, for the strain between the defect and its periodic copies, which the potential finds in a cell of 256 atoms. By a sum over point charges, the charge's interaction with its copies makes the barrier too high by about 0.5 eV divided by the static permittivity, which wasn't calculated.", "HSE06 samples the supercell's whole zone with one special k-point.", "The search follows a limited number of forms and hops, and can miss a lower path.", "Fixed settings of the search for hops, unless a run says otherwise: BFGS relaxes the defect's forms to 0.015 eV/Å or for 150 steps, whichever comes first. Each hop is first relaxed halfway along, in up to 5 of the roomiest ways past the atoms in between. Only hops that may bear on a barrier, and a few more, get a band, by one of those ways. Another way gets one only if its middle lies below that band's top, so a lower way can be missed. A band starts with 5 to 9 images between its ends, and has springs of 1 eV/Å² and the improved tangent. FIRE moves it to 0.3 eV/Å or for 25 steps, and then, with its top image climbing and looser limits for the others, to 0.04 eV/Å or for 80 steps. A band that passes a resting place is split there. A top image that hasn't settled is then moved on its own, by BFGS. A hop is given up if its ends relax to other places, if over 0.12 eV/Å is left on its top image, or if an atom jumps over 2.2 Å between images. In a larger cell BFGS relaxes each form and saddle to 0.01 eV/Å or for 110 steps, with a saddle kept from moving along its band. Any band still running 120 minutes into the search is stopped, and so is any relaxation at 180 minutes.", "Fixed settings of DFT's correction of a hop: it takes up to 10 quasi-Newton steps, which start from the potential's force constants and move no atom over 0.2 Å. They end once the next is predicted to change the energy by under 0.02 eV, or 0.06 after the last that is allowed, and that change is added. A saddle whose first forces reach 0.15 eV/Å (rms) is also tested by a step off it, if any step is left. HSE06 takes its own such steps after the semilocal functional's, from that one's geometry and force constants wherever it has settled the cell.", "The values leave out spin–orbit coupling.", "The remaining notes are on the crystal's structure and ground state.", "The gap in r²SCAN+rVV10 is typically 20 to 30% too narrow, by our tests.", "With spin–orbit coupling a gap in r²SCAN+rVV10 is usually too narrow, so it needn't be nearer the real one than the gap without."], "caution": "Some of these results are doubtful; see the notes after them.", "values": {"barrier_eV": 0.46, "path_crosses_the_crystal": "along c", "hops_calculated_in_DFT": [{"between": "two Pb sites", "length_Å": 3.72, "direction": "along ⟨011⟩", "saddle_above_the_lowest_form_eV": 0.46}], "neighbours_of_the_moving_ion": {"at_the_limiting_saddle": "4 O at 2.21 to 2.49 Å and 3 Pb at 3.25 to 3.68 Å", "nearest_other_atom_there": "O at 3.46 Å", "nearest_O_there_had_they_not_moved": "2.16 to 2.82 Å", "nearest_O_when_it_is_on_its_lattice_site": "4 at 2.23 to 2.46 Å"}, "size_correction_in_the_barrier_eV": -0.03, "by_the_learned_potential_alone": {"barrier_eV": 0.49, "energies_along_the_limiting_hop_without_size_correction_eV": [0.01, 0.19, 0.46, 0.52, 0.52, 0.52, 0.46, 0.2, 0.0], "limiting_hop_bows_by_Å": 0.1}}, "structure": {"cell": {"a": 5.93, "b": 5.509, "c": 4.706}, "sites": [["Pb", "4d", 0.2298, 0.0109, 0.25], ["O", "4d", 0.1329, 0.407, 0.25]], "relaxed_in": "r²SCAN+rVV10", "starting_structure": "a measured one from the Crystallography Open Database"}, "ground_state": {"method": "r²SCAN+rVV10", "program": "dft", "energy_above_hull_meV_per_atom": 0, "magnetic_order": "none"}, "notes_on_the_results": {"notes": ["The supercell has 64 atoms and repeats every 11.1 Å, with the crystal's lattice held. The vacancy is made by removing Pb²⁺, against a uniform background charge, so no polaron goes with it. The lattice is r²SCAN+rVV10's, and HSE06's own could give another barrier. Nothing is added to HSE06 for the dispersion forces that the ground state's method has. The potential has no notion of charge, so its own energies may be those of another charge.", "For comparison, r²SCAN+rVV10 by the DFT code puts the limiting saddle 0.46 eV above the same form of the vacancy, with the same correction for the cell's size, where HSE06 has 0.46.", "On the vacancy as r²SCAN+rVV10 had relaxed it, HSE06 found forces of 0.20 eV/Å (rms), and took 1 step, which moved atoms by up to 0.04 Å. On the saddle as r²SCAN+rVV10 had relaxed it, HSE06 found forces of 0.20 eV/Å (rms), and took 1 step, which moved atoms by up to 0.07 Å.", "Of 8 candidate hops, the potential has a finished band for 6. With no correction for the cell's size, it has the limiting hop's top at 0.52 eV. The lowest hops that this calculation left to the potential are one of 3.53 Å along ⟨011⟩, with its top at 1.29 eV; one of 3.60 Å, at 1.36 eV; one of 3.87 Å along ⟨110⟩, at 2.00 eV. Those with no finished band include one of 4.23 Å along ⟨110⟩, whose roughly relaxed middle lies at 2.26 eV.", "To the potential this lattice is squeezed, with a mean pressure of 1.4 GPa, which can shift its own values.", "In the supercell the potential has 0.52 eV for the saddle that limits its own easiest path, and on the same structures, with no atom moved, a second potential, PET-OMat, has 0.51 eV."]}, "run_times": {"this_property": ["HSE06 single point, 6 runs: from 9 s (8 atoms, 36 k-points) to 58 s (63 atoms, 1 k-point, charged cell) on 16 vCPUs (AMD EPYC), summing to 4.7 min.", "r²SCAN+rVV10 single point, 5 runs: from 5 s (8 atoms, 36 k-points) to 31 s (63 atoms, 1 k-point, charged cell) on 4 vCPUs (AMD EPYC), summing to 1.9 min.", "The learned potential PET-MAD, relaxations and nudged elastic bands for a vacancy's hops, then single points of the smaller cell in PET-OMat (63 atoms, at least 6 paths, minima and saddles relaxed again with 255 atoms): 15 min on 16 vCPUs (AMD EPYC).", "The learned potential PET-MAD, finite-difference Hessian to precondition DFT's steps, 2 runs (63 atoms): 39 to 43 s each on 4 vCPUs.", "Together these used 5.5 vCPU-hours."]}}